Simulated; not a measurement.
{"formula": "CoNiAl2", "space_group": "P4/mmm", "property": "optical response and colour of a metal", "method": {"name": "r²SCAN", "program": "dft", "known_error": "In our tests on 21 metals, its reflectance near 633 nm missed the measured one by 4 percentage points in the median, but by 19 to 28 in copper, TiN and AuAl₂, and in an earlier test by 38 in VN."}, "notes": ["The spectrum is that of independent particles, without local fields or spin–orbit coupling. The free electrons' damping isn't calculated, but taken as 0.1 eV. The transitions between bands are smeared by 0.1 eV, and their lifetimes, which would smooth peaks and dips, are left out.", "A reflectance is a flat surface's at normal incidence, and the colour is that of its mirror reflection in daylight. They and ε are means over polarisations. The film is free-standing and has that mean ε, and the sunlight is AM1.5G. The sphere is far smaller than the wavelength, and a value for a range is a mean over photon energy. The dip is the lowest clear local minimum from 390 to 750 nm, and its place is only rough.", "These are the figures of the magnetic order that is given, and can change much with that order. The plasma energy and colour can be far off if the moments are false.", "The lowest plasmon is taken as the first energy at which ε₁ rises through zero with an ε₂ under 2, or under 5 if that zero is sharp. The strongest peak of energy loss can lie far higher. Over 8 eV ε₁ often grazes zero, so the plasmon can be many eV wide, and another zero could have counted. Its energy hasn't been tested against measurement.", "The remaining notes are on the crystal's structure and ground state.", "r²SCAN can give a metal moments that are too large, or that the real one lacks, and can choose the wrong order."], "values": {"unscreened_plasma_energy_of_free_electrons_eV": 6.25, "least_unscreened_plasma_energy_over_polarisations_eV": 6.08, "polarisation_of_plasmon_and_onset": "none, as they are those of the mean ε", "lowest_plasmon_eV": 18.5, "interband_onset_eV": null, "reflectance_percent": {"450 nm": 41, "550 nm": 40, "633 nm": 43, "650 nm": 44}, "permittivity_at_633_nm": {"ε1": 0.86, "ε2": 11}, "dip_in_reflectance": {"wavelength_nm": 480, "reflectance_percent": 38}, "interband_ε2": {"0.5 eV": 13, "0.75 eV": 8.8, "1 eV": 8.2, "1.25 eV": 7.4, "1.5 eV": 8.8, "2 eV": 11, "3 eV": 12, "5 eV": 9.4}, "colour_CIELAB": {"L*": 70, "a*": 3, "b*": 1, "C*": 3}, "sunlight_absorbed_by_an_opaque_piece_percent": 44, "daylight_through_a_10_nm_film_percent": 39, "width_of_hyperbolic_range_eV": 0.0, "absorption_of_a_small_sphere_in_water_um2_per_um3": {"400 to 700 nm": 18, "700 to 1350 nm": 10}, "mean_interband_ε2_from_800_to_2500_nm": 8.7}, "structure": {"cell": {"a": 4.012, "c": 2.896}, "sites": [["Co", "1a", 0, 0, 0], ["Ni", "1c", 0.5, 0.5, 0], ["Al", "2e", 0, 0.5, 0.5]], "relaxed_in": "r²SCAN", "starting_structure": "a calculated one from the Alexandria database"}, "ground_state": {"method": "r²SCAN", "program": "dft", "energy_above_hull_meV_per_atom": 0, "magnetic_order": "ferromagnetic"}, "notes_on_the_results": {"notes": ["The free electrons' plasma energy is 6.25 eV (6.1 across c and 6.6 along c). The mean ε₁ first rises through zero at 1.82 eV, but with an ε₂ of 12 that is too damped to count as a plasmon. The lowest zero that is sharp, or has little loss, is the plasmon at 18.50 eV.", "Up to 8 eV, the mean ε₂ of the transitions between bands has local peaks of 12 at 2.9 eV and 11 at 5.4 eV. It is already over 1 at 0.3 eV, the lowest energy that is looked at, so no onset is given. A clear window, in which it stays under 1 just above the plasmon, is looked for only where the plasmon lies under 5 eV.", "At 633 nm, by axis, ε is 2.1 + 11i across c and −1.7 + 10i along c. Depending on the polarisation, it reflects 41% across c and 46% along c, a contrast of 5 points.", "Between 0.5 and 5 eV, a small sphere of it in water absorbs with its most prominent peak at 3.64 eV, where its cross-section for each volume is 36 μm² per μm³ and ε is 0.53 + 7.3i for the polarisation that absorbs most. The sphere's plasmon needs ε₁ near −3.5 and a small ε₂.", "From 3.06 eV to 3.55 eV, ε₁ is negative for one polarisation and positive for another, and that is the widest of several such stretches. But to count as hyperbolic it has to be larger in size than ε₂ in both, and no such range is 0.05 eV wide. Within that stretch it comes nearest at 3.24 eV, where ε is 2.1 + 10i across c and −1.3 + 11i along c."]}, "run_times": {"this_property": ["r²SCAN single point with independent-particle optics (4 atoms, 4,320 k-points, 2,160-point k-mesh for the optics, 48 bands, k·p interpolation between the k-points, spin-polarised): 68 s on 4 vCPUs (AMD EPYC)."]}}